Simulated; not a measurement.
{"formula": "AgIn5O8", "space_group": "F-43m", "property": "band gap", "method": {"name": "HSE06, without phonons or spin–orbit coupling, but for the values that name the coupling", "program": "dft", "known_error": "In our tests on 80 compounds of Cu or Ag, HSE06 missed the measured gap by 0.35 eV on average, and was usually too narrow."}, "notes": ["The change that spin–orbit coupling makes to the gap is from HSE06 made self-consistent with it.", "The remaining notes are on the crystal's structure and ground state.", "r²SCAN puts Cu's and Ag's filled d levels too high, so such a compound's gap is typically 0.8 to 1.5 eV too narrow, and can close."], "caution": "Some of these results are doubtful; see the notes after them.", "values": {"band_gap_eV": 0.3, "gap_type": "direct", "valence_top_at": "Γ", "conduction_bottom_at": "Γ", "least_direct_gap_eV": 0.3, "band_gap_with_spin_orbit_eV": 0.19, "least_direct_gap_with_spin_orbit_eV": 0.19}, "structure": {"cell": {"a": 9.195}, "sites": [["Ag", "4a", 0, 0, 0], ["In", "4c", 0.25, 0.25, 0.25], ["In", "16e", 0.6274, 0.6274, 0.6274], ["O", "16e", 0.3841, 0.3841, 0.3841], ["O", "16e", 0.8594, 0.8594, 0.8594]], "relaxed_in": "r²SCAN", "starting_structure": "a calculated one from the Alexandria database"}, "ground_state": {"method": "r²SCAN", "program": "dft", "energy_above_hull_meV_per_atom": 113, "band_gap_eV": 0.0, "magnetic_order": "none"}, "notes_on_the_results": {"notes": ["In so narrow a gap the coupling may have inverted the bands, which this calculation doesn't check."]}, "run_times": {"this_property": ["HSE06 single point with band energies, 3 runs (14 atoms, 4×4×4 k-mesh): from 27 s (bands at 2 k-points) to 33 s (bands at 3 k-points) on 16 vCPUs (AMD EPYC), summing to 91 s.", "HSE06 single point (14 atoms, 4×4×4 k-mesh): 16 s on 16 vCPUs (AMD EPYC).", "r²SCAN+SOC single point with band energies (14 atoms, 5×5×5 k-mesh, with a search for the band edges over many further k-points): 19 s on 16 vCPUs (AMD EPYC).", "HSE06+SOC single point with band energies, 3 runs (14 atoms, 4×4×4 k-mesh, bands at 2 k-points): 2.2 to 2.4 min each on 32 vCPUs (AMD EPYC), summing to 6.7 min.", "Together these used 4.2 vCPU-hours."]}}